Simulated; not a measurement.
{"formula": "NaOsH2Br8", "space_group": "C2/m", "property": "relaxed structure and formation energy", "method": {"name": "r²SCAN+rVV10", "program": "dft", "known_error": "On molecular and organic crystals with hydrogen in our tests, none with a Hubbard U, it put 14 formation energies 0.1 eV per atom below their measured enthalpies, and made volumes 5% too small, on average. Its competing phases and elements may have used any of our builds. Put on one zero, their energies agreed within 0.13 meV per atom in nine of ten, but about one magnetic run in fifty ended in another state."}, "notes": ["The values with spin–orbit coupling rest on a further run, with no atom moved and the spins started along c. All the others leave it out.", "The hull is built from a list of measured and predicted phases of these elements, in the same method. Most of those were relaxed by a learned potential and then loosely by DFT, which in a few left the potential's cell as it was.", "In our tests the cohesive energies of 22 transition metals missed by 0.4 eV per atom on average, and a compound carries its elements' errors in proportion.", "A label such as Br1 counts that element's sites, in the structure's order.", "Through its 6 Br, Na shares edges with 2 Os. Through its 6 Br, Os shares edges with 2 Na.", "The formation energy is relative to bcc Na, hcp Os, H₂ molecules and solid Br₂.", "Our list of phases has no other structure of this formula, so none was compared.", "Its gap is called direct or indirect in the zone of the magnetic cell, which is twice as large as the crystal's primitive cell and folds its bands.", "Without a U, the gap in r²SCAN+rVV10 of a compound with moments on an open d shell can be several times too narrow.", "The magnetic orders were compared without spin–orbit coupling, which is strong on Os, and can change which is lowest.", "r²SCAN+rVV10 can choose the wrong magnetic order, or give one to a crystal that really has none."], "structure": {"cell": {"a": 10.314, "b": 7.74, "c": 8.004, "beta": 92.36}, "sites": [["Na", "2a", 0, 0, 0], ["Os", "2c", 0, 0, 0.5], ["H", "4i", 0.2744, 0, 0.8039], ["Br", "4i", 0.2387, 0, 0.5071], ["Br", "4i", 0.2885, 0, 0.9852], ["Br", "8j", 0.0031, 0.2296, 0.715]], "relaxed_in": "r²SCAN+rVV10", "before_relaxation": {"source": "a calculated one from the Alexandria database", "space_group": "P-1", "cell": {"a": 6.993, "b": 7.098, "c": 8.337, "alpha": 88.37, "beta": 88.58, "gamma": 82.76}, "sites": [["Na", "1a", 0, 0, 0], ["Os", "1b", 0, 0, 0.5], ["H", "2i", 0.2475, 0.2856, 0.2043], ["Br", "2i", 0.1991, 0.8158, 0.2929], ["Br", "2i", 0.2073, 0.2607, 0.4703], ["Br", "2i", 0.2179, 0.8426, 0.7085], ["Br", "2i", 0.2716, 0.2972, 0.0276]]}}, "values": {"formation_energy_eV_per_atom": -0.486, "energy_above_hull_meV_per_atom": 8, "cohesive_energy_eV_per_atom": 2.67, "band_gap_eV": 0.67, "gap_is_direct": false, "least_direct_gap_eV": 0.75, "density_g_per_cm3": 4.45, "volume_Å3_per_atom": 26.6, "magnetic_order": "antiferromagnetic", "kind_of_order_is_decided_in_this_method": true, "net_moment_μB_per_formula_unit": 0.0, "formation_energy_with_spin_orbit_eV_per_atom": -0.487, "band_gap_with_spin_orbit_eV": 0.58, "dimensions_of_bonding": 1, "is_polar": false, "nearest_neighbours_Å": {"H–Br": 1.45, "Os–Br": 2.46, "Na–Br": 2.89}, "neighbours": {"Na": "6 Br (4 at 2.89 and 2 at 2.98 Å) [NaBr₆ octahedron, angles 76 to 104°]", "Os": "6 Br (2 at 2.46 and 4 at 2.47 Å) [OsBr₆ octahedron]", "H": "1 Br at 1.45 Å, facing 1 Br at 2.39 Å (Br–H···Br 177°)", "Br1": "1 H at 2.39 Å (bonded to another atom) and 1 Os at 2.46 Å", "Br2": "1 H at 1.45 Å and 1 Na at 2.98 Å", "Br3": "1 Os at 2.47 Å and 1 Na at 2.89 Å"}, "lowest_mixture_of_other_formulas": [{"formula": "OsBr5", "space_group": "P-1", "share_of_atoms": 0.5, "formation_energy_eV_per_atom": -0.213, "structure_is_from": "OQMD"}, {"formula": "HBr", "space_group": "Cmc2_1", "share_of_atoms": 0.333, "formation_energy_eV_per_atom": -0.264, "structure_is_from": "the Materials Project"}, {"formula": "NaBr", "space_group": "Fm-3m", "share_of_atoms": 0.167, "formation_energy_eV_per_atom": -1.8, "structure_is_from": "the Materials Project"}], "energy_above_that_mixture_meV_per_atom": 8}, "notes_on_the_results": {"notes": ["DFT reaches this structure both by itself and after a learned potential has taken the relaxation's first steps. No distortion of lower symmetry was looked for, except any that an order of spins or orbitals brings, so the crystal may be unstable against one.", "The crystal's relaxation began in space group P-1 with 12 atoms in the primitive cell, and ended within 0.03 Å of the higher symmetry of space group C2/m.", "The strongest bonds, judged by their lengths, form chains, and the shortest contact between those is H–Br at 3.25 Å. Between atoms other than H it is Br–Br at 3.77 Å."]}, "run_times": {"relaxation_and_ground_state": ["The learned potential PET-MAD, first guess at the structure, which DFT may not use (12 atoms): 14 s on 4 vCPUs (AMD EPYC).", "r²SCAN+rVV10 single point, 18 runs: from 3 s (12 atoms, 24 k-points, spin-polarised) to 30 s (12 atoms, 192 k-points, spin-polarised) on 16 vCPUs, summing to 3.8 min.", "r²SCAN+rVV10 relaxation, 7 runs (spin-polarised): from 9 s (12 atoms, 32 k-points, 2 steps) to 40 s (24 atoms, 36 k-points, 8 steps) on 16 vCPUs (Intel Xeon), summing to 2.7 min.", "r²SCAN+rVV10 single point with band energies, 3 runs (24 atoms, spin-polarised): from 16 s (24 k-points, bands at 14 k-points) to 49 s (72 k-points, bands at 37 k-points) on 16 vCPUs, summing to 98 s.", "r²SCAN+rVV10+SOC single point with band energies (24 atoms, 24 k-points, bands at 14 k-points): 60 s on 16 vCPUs (Intel Xeon).", "Together these used 2.5 vCPU-hours."]}}